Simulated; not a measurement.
{"property": "core-level binding energies and their shifts (XPS)", "surface": "bare cubic TaN(100), distorted", "species": "C6H6 (benzene), adsorbed whole. 6 of its C are each bonded to 1 Ta of the surface.", "series": ["Core levels after adsorption of substituted benzenes on bare cubic TaN(100), distorted, changing the substituent", "Core levels after adsorption of aromatic rings on bare cubic TaN(100), distorted, changing the ring", "Core levels after adsorption of C6H6 on the bare (100) faces of cubic nitrides and carbides, changing the compound"], "slab": "The slab was cut from the bulk crystal, with 3 atomic layers. The lowest is held at the bulk's places. The best arrangements from annealing with the learned potential PET-MAD-S were at most 0.01 eV lower in DFT. Here its cell has 48 Ta, 48 N, 6 C and 6 H in all, on 1.54 nm², which makes 0.65 of the added species per nm². Real cubic TaN has vacancies. This perfect, thin slab distorts, which lifts one top N in four and lowers the energy by about 0.17 eV for each top Ta. That pattern is this cell's, not a measured one, and an adsorbate can change it. The clean face is metastable, as a rearranged form of a slab of 64 atoms lies about 0.9 eV lower in r²SCAN+rVV10.", "definition": "A binding energy is the energy that takes one electron out of that atom's core shell, with the other electrons relaxed and the nuclei held, as in the main line of an X-ray photoelectron spectrum (XPS). It counts from the Fermi level. For a shift from a gas, the clean face's work function is added. A shift is this line less the other, so that a positive one is a higher binding energy. Its initial-state part is the change in the depth of the shell's Kohn–Sham level without a hole, and its final-state part is the rest, which is negative where the hole is better screened. Satellites, multiplets and vibrations are left out.", "method": "Plane-wave PAW DFT in VASP 6.6.1, in r²SCAN, RPBE and PBEsol, all on that one structure, with a cutoff of 450 eV, real-space projectors, Gaussian smearing of 0.15 eV, a Γ-centred 3×3 mesh, and the Coulomb kernel cut off across the vacuum. The PAW files are Ta_pv, N_GW, C and H. Each energy is the difference of two self-consistent total energies, with and without the hole (ΔSCF). The hole is spherical and has no spin, and the rest of the core is frozen. The runs have no spin. The electron goes to the Fermi level. Our own classical correction, for a charge and its mirror image with the calculated dipole, takes out the repulsion of the hole's periodic images. Charges are Bader's, from critic2, and count the hole's own. They're only a rough guide to a shift, since a hole makes its atom's basin swell, and the border between two atoms of one element moves easily. So a species' gain of Bader electrons overstates what the hole draws from the slab, most of all where its atom is bonded to the surface. A bond here is a distance within about 0.4 Å of the sum of two covalent radii.", "scale": "The calculation gives only differences, so each functional is made to match one measured line of each element, which no shift depends on: C 1s at 290.84 eV in CH4 gas (as given by Wang and Chong, 2025); Ta 4f7/2 at 21.6 eV from the Fermi level in tantalum (as given by the X-Ray Data Booklet); N 1s at 405.52 eV in NH3 gas (as given by Jana and Herbert, 2023).", "known_errors": "Our lab check was on faces of metals, clean and with atoms or small molecules. r²SCAN missed 19 measured shifts of the substrate's own top atoms by 0.07 eV on average, or 20% of their mean size (RPBE by 0.06 eV and PBEsol by 0.06 eV), and by 0.1 at most, and had the right sign in 15 of the 15 of 0.2 eV or more. It missed 34 binding energies by 0.20 eV on average, or 0.05% (RPBE by 0.26 eV and PBEsol by 0.27 eV), and by 0.7 at most. In a change of those from one species or surface to another it missed by 0.29 eV, or 23% of the changes' mean size. That met our own marks. It had no case like this one, with such a species on this sort of substrate, so these values' errors may be larger. The scale of Ta is set in a metallic crystal, and carries over to other materials less well. On such scales r²SCAN's binding energies of gases were off from measurements by -0.1 to +0.1 eV for Sn, -1.2 to -0.3 eV for Ti, -1.1 to -0.3 eV for Cr, +0.3 to +0.4 eV for Fe and +0.2 to +0.9 eV for Co (at most 0.3%), and no other element was tested. A distance between such a line and another element's has that error too, and shifts between like compounds should be surer. On the molecules by which we chose the PAW files, r²SCAN's shifts differed on average from those of all-electron PySCF, whose whole core relaxes, by 0.05 eV for C (1%; 10 molecules; 0.03 eV in the final-state part alone), 0.19 eV for Ta (6%; 3 molecules; 0.07 eV in the final-state part alone) and 0.04 eV for N (1%; 8 molecules; 0.02 eV in the final-state part alone). In tests on Al, Cu or Ru, a line moved by 0.02 eV on average and 0.07 at most with the holes twice as far apart, at the same coverage (6 holes, in PBEsol); by 0.01 eV on average and 0.02 at most with a finer k-mesh (6 holes, in PBEsol); by 0.04 eV on average and 0.14 at most with a cutoff of 600 eV and exact projectors (6 holes, in r²SCAN). At the top of a tall species the holes' distance moved one by 0.11 eV. No thicker slab of a metal was tested. No shift of a surface species from a free molecule was checked against measurements, and such a one also has the error of the face's vacuum level. The lines are for this coverage, and include the field of the species in the other cells. In three PBEsol tests outside metals, a quarter of the coverage moved a line by 0.14 to 0.37 eV, or 14 to 27% of the species' change to the vacuum level. A line also depends on its structure: bonds 0.02 Å shorter moved one molecule's Hf 4f by 0.22 eV.", "substrate": {"about": "Its own lines are of a hole in a supercell of 128 atoms of the bulk crystal, at the slab's calculated lattice. The scales' crystals have lattices of their own, so even a pure metal's line can differ a little from the one that sets its scale.", "doubt": "Ta's levels in the clean slab's middle lie 0.8 eV higher than the bulk's, from the Fermi level in r²SCAN. So the slab is probably too thin, or too distorted, and its lines and shifts may be off by as much.", "binding_energy_eV": {"Ta 4f7/2": {"r²SCAN": 24.02, "RPBE": 23.92, "PBEsol": 23.89}, "N 1s": {"r²SCAN": 398.42, "RPBE": 398.45, "PBEsol": 398.64}}, "clean_face's_work_function_eV": {"r²SCAN": 3.28, "RPBE": 3.18, "PBEsol": 3.49}, "work_function_with_the_species_in_r²SCAN_eV": 3.21}, "lines": [{"line": "C 1s", "atom": "C1", "which_is": "C in C6H6, bonded to H and 2 C, and to Ta of the surface", "atoms_like_it_with_itself": 2, "bond_lengths_ang": {"H": [1.09], "C": [1.49, 1.49], "surface Ta": [2.29]}, "height_over_the_clean_face's_outermost_heavy_atom_ang": 1.6, "binding_energy_eV": {"r²SCAN": 284.19, "RPBE": 284.18, "PBEsol": 284.23}, "shifts": [{"from": "free C6H6's C bonded to H and 2 C", "eV": {"r²SCAN": -2.85, "RPBE": -2.87, "PBEsol": -2.69}, "initial-state_part_in_r²SCAN_eV": -0.41, "final-state_part_in_r²SCAN_eV": -2.44}], "in_r²SCAN": {"bader_charge_without_and_with_the_hole_e": [-0.24, -1.16], "species'_gain_of_bader_electrons_with_the_hole": 0.63, "correction_for_the_hole's_images_already_included_eV": -0.01}}, {"line": "C 1s", "atom": "C2", "which_is": "C in C6H6, bonded to H and 2 C, and to Ta of the surface", "atoms_like_it_with_itself": 4, "bond_lengths_ang": {"H": [1.09], "C": [1.37, 1.48], "surface Ta": [2.82]}, "height_over_the_clean_face's_outermost_heavy_atom_ang": 1.9, "binding_energy_eV": {"r²SCAN": 284.62, "RPBE": 284.54, "PBEsol": 284.62}, "shifts": [{"from": "free C6H6's C bonded to H and 2 C", "eV": {"r²SCAN": -2.42, "RPBE": -2.51, "PBEsol": -2.3}, "initial-state_part_in_r²SCAN_eV": 0.35, "final-state_part_in_r²SCAN_eV": -2.77}], "in_r²SCAN": {"bader_charge_without_and_with_the_hole_e": [-0.16, -1.25], "species'_gain_of_bader_electrons_with_the_hole": 0.75, "range_of_the_like_atoms'_initial-state_shifts_from_this_one_eV": [-0.04, 0.03], "correction_for_the_hole's_images_already_included_eV": -0.01}}, {"line": "Ta 4f7/2", "atom": "Ta3", "which_is": "surface Ta bonded to 5 N, and to 2 C of the species", "atoms_like_it_with_itself": 2, "bond_lengths_ang": {"N": [2.2, 2.2, 2.21, 2.21, 2.34], "species C": [2.68, 2.68]}, "height_over_the_clean_face's_outermost_heavy_atom_ang": -0.6, "binding_energy_eV": {"r²SCAN": 23.92, "RPBE": 23.78, "PBEsol": 23.75}, "shifts": [{"from": "the substrate's own line", "eV": {"r²SCAN": -0.1, "RPBE": -0.13, "PBEsol": -0.14}, "initial-state_part_in_r²SCAN_eV": -0.16, "final-state_part_in_r²SCAN_eV": 0.06}], "in_r²SCAN": {"bader_charge_without_and_with_the_hole_e": [1.86, 1.36], "range_of_the_like_atoms'_initial-state_shifts_from_this_one_eV": [0.0, 0.08], "correction_for_the_hole's_images_already_included_eV": 0.0}}, {"line": "Ta 4f7/2", "atom": "Ta4", "which_is": "surface Ta bonded to 5 N, and to C of the species", "atoms_like_it_with_itself": 2, "bond_lengths_ang": {"N": [2.18, 2.21, 2.21, 2.27, 2.32], "species C": [2.29]}, "height_over_the_clean_face's_outermost_heavy_atom_ang": -0.6, "binding_energy_eV": {"r²SCAN": 23.83, "RPBE": 23.67, "PBEsol": 23.62}, "shifts": [{"from": "the substrate's own line", "eV": {"r²SCAN": -0.19, "RPBE": -0.25, "PBEsol": -0.27}, "initial-state_part_in_r²SCAN_eV": -0.28, "final-state_part_in_r²SCAN_eV": 0.09}], "in_r²SCAN": {"bader_charge_without_and_with_the_hole_e": [1.94, 1.42], "range_of_the_like_atoms'_initial-state_shifts_from_this_one_eV": [0.0, 0.09], "correction_for_the_hole's_images_already_included_eV": 0.0}}], "agreement_of_the_functionals": {"shifts_whose_sign_they_agree_on": 3, "shifts_whose_sign_they_disagree_on": 0, "other_shifts_within_0.1_eV_of_zero_in_one_or_more": 1, "their_mean_span": "0.13 eV, or 9% of the shifts' mean size"}, "clean_face's_top_atoms'_binding_energies_in_r²SCAN_eV": ["Ta bonded to 5 N, 0.7 Å deep: 23.85"], "structure": {"about": "In Å, with z along the outward normal. The atoms with lines are numbered, and the rest of the species and the slab's nearest atoms follow.", "cell_ang": [[12.409, 0.0, 0.0], [0.0, 12.409, 0.0], [0.0, 0.0, 18.0]], "atoms": ["C1 0.00 0.00 0.00", "C2 -2.39 0.71 0.25", "Ta3 0.53 2.52 -2.23", "Ta4 0.54 -0.45 -2.18", "C -2.09 2.14 -0.01", "C -1.45 -0.28 0.23", "C 0.31 1.44 0.21", "C -0.64 2.42 0.18", "H -2.72 2.80 0.60", "H -3.40 0.45 0.56", "H -1.73 -1.28 0.54", "H 0.64 -0.65 0.61", "H 1.32 1.70 0.52", "H -0.36 3.43 0.45", "N 1.97 -2.07 -1.86", "N 1.96 4.15 -1.85", "N -1.09 1.04 -2.34", "N 0.46 2.78 -4.42", "N 2.16 1.04 -1.94", "N 0.47 -0.68 -4.44", "Ta -2.69 2.57 -2.20", "N -1.08 -2.10 -2.20", "N -1.10 4.19 -2.22", "N -4.19 1.03 -1.91", "Ta -2.67 -0.51 -2.27", "Ta 1.87 1.05 -4.26", "Ta 3.49 2.68 -2.31", "Ta 3.49 -0.59 -2.31", "Ta -0.89 1.05 -4.45", "Ta 2.13 4.13 -4.27", "Ta 2.13 -2.03 -4.26", "Ta 0.56 -3.66 -2.31", "Ta 0.56 5.74 -2.31", "Ta -1.29 4.13 -4.37", "Ta -1.27 -2.02 -4.37", "N -4.22 4.16 -1.96", "N -4.22 -2.07 -1.93"]}, "run_times": ["the ground state of a slab in VASP, in PBEsol and then RPBE and then r²SCAN (108 atoms): 1,576 s on 16 vCPUs (AMD EPYC).", "a core hole of a slab in VASP, in PBEsol and then RPBE and then r²SCAN, 4 runs (108 atoms): 1,664 to 2,863 s each on 16 vCPUs (AMD EPYC, Intel Xeon)."]}